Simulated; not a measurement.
{"formula": "MgInF5", "space_group": "C2/c", "property": "band gap", "method": {"name": "HSE06, without phonons or spin–orbit coupling, but for the values that name the coupling", "program": "dft"}, "values": {"band_gap_eV": 7.07, "gap_type": "direct", "valence_top_at": "Γ", "conduction_bottom_at": "Γ", "least_direct_gap_eV": 7.07, "band_gap_with_spin_orbit_eV": 7.07}, "structure": {"cell": {"a": 8.659, "b": 6.379, "c": 7.274, "beta": 114.39}, "sites": [["Mg", "4a", 0, 0, 0], ["In", "4e", 0, 0.4472, 0.25], ["F", "4e", 0, 0.1085, 0.25], ["F", "8f", 0.0168, 0.3102, 0.9618], ["F", "8f", 0.2452, 0.0404, 0.6316]], "relaxed_in": "r²SCAN", "starting_structure": "a calculated one from the Alexandria database"}, "ground_state": {"method": "r²SCAN", "program": "dft", "energy_above_hull_meV_per_atom": 21, "band_gap_eV": 5.6, "magnetic_order": "none"}, "notes_on_the_results": {"notes": ["Spin–orbit coupling doesn't change the gap in r²SCAN on this structure, and so is taken not to change HSE06's."], "on_the_method": {"known_error": "In our tests on 19 halides to which it gave over 6 eV, HSE06 was 2 eV narrower than the measured gap on average."}}, "run_times": {"this_property": ["HSE06 single point with band energies (14 atoms, 45 k-points, bands at 5 k-points): 16 s on 16 vCPUs (AMD EPYC).", "r²SCAN+SOC single point with band energies (14 atoms, 60 k-points, with a search for the band edges over many further k-points): 12 s on 16 vCPUs (AMD EPYC).", "Together these used 7.5 vCPU-minutes.", "Of these, the runs added for a study of the band edges with spin–orbit coupling (methods run: r²SCAN+SOC) used 3.2 vCPU-minutes.", "A calculation may also rest on runs that weren't added for it."]}}